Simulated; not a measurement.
{"formula": "Sr2CdAs2", "space_group": "Cmc2_1", "property": "Bader charges", "method": {"name": "r²SCAN+rVV10, with Bader's analysis of the density", "program": "our DFT code", "known_error": "In our tests on over 100 crystals, our DFT code's and VASP's mean charges of an element differed by 0.01 e in the median, and by about 0.3 e at most, in perchlorates, where our DFT code's match a calculation with all the electrons."}, "notes": ["Sites are numbered by element in the order of the structure's list, and are given only where an element's atoms differ by 0.05 e or more.", "A Bader charge is not an oxidation state: in a salt it's usually smaller, and in an alloy it also counts how the atoms share the space.", "Our own script averages the atoms' charges, and gives any maximum of the density on a bond between two like atoms of a non-metal or metalloid to those atoms."], "caution": "The crystal's structure or ground state is in some doubt; see the notes after the results.", "values": {"mean_charges_e": {"Sr": 1.42, "Cd": 0.26, "As": -1.55}, "charges_of_unlike_sites_e": {"As1": -1.5, "As2": -1.59}, "mean_basin_volumes_Å3": {"Sr": 20.6, "Cd": 23.0, "As": 39.2}}, "structure": {"cell": {"a": 4.446, "b": 16.887, "c": 7.595}, "sites": [["Sr", "4a", 0, 0.0344, 0], ["Sr", "4a", 0, 0.203, 0.3416], ["Cd", "4a", 0, 0.4044, 0.1565], ["As", "4a", 0, 0.1752, 0.7485], ["As", "4a", 0, 0.437, 0.7938]], "relaxed_in": "r²SCAN+rVV10", "starting_structure": "a measured one from the Crystallography Open Database"}, "ground_state": {"method": "r²SCAN+rVV10", "program": "our DFT code", "energy_above_hull_meV_per_atom": 0, "magnetic_order": "none"}, "notes_on_the_results": {"notes": ["The remaining notes are on the crystal's structure and ground state.", "At its size, the gap in r²SCAN+rVV10 is typically 20 to 40% too narrow, by our tests, and can be under half the real one."]}, "run_times": {"this_property": ["Our DFT code, r²SCAN+rVV10 single point with Bader charges (10 atoms, 160 k-points): 41 s on 4 vCPUs (AMD EPYC)."]}}